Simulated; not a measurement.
{"formula": "Rb(H2S)(SH)", "space_group": "P-1", "property": "spin–orbit splittings at the band edges", "method": {"name": "r²SCAN with spin–orbit coupling", "program": "dft", "known_error": "In our tests on 11 semiconductors with no atom heavier than tellurium, r²SCAN's split-off energies were typically 5% under the measured ones (in Carrier and Wei, arXiv:cond-mat/0403409), while its gaps are usually too narrow, and its spin splittings have had only one test against measurement (Sakano et al., arXiv:1205.3005)."}, "notes": ["The bands, and so the gap, were made self-consistent with spin–orbit coupling, with no atom moved.", "The crystal has an inversion, which with time reversal keeps every level twofold, so no band's spins are split.", "Coordinates of k are in the reciprocal axes of the conventional cell.", "The remaining notes are on the crystal's structure and ground state.", "The gap in r²SCAN+rVV10 is typically 20 to 30% too narrow, by our tests."], "caution": "The crystal's structure or ground state is in some doubt; see the notes after the results.", "structure": {"cell": {"a": 5.272, "b": 7.45, "c": 6.89, "alpha": 114.01, "beta": 100.53, "gamma": 105.07}, "sites": [["Rb", "2i", 0.2375, 0.1335, 0.341], ["H", "2i", 0.1519, 0.5816, 0.8375], ["H", "2i", 0.2094, 0.6353, 0.192], ["H", "2i", 0.3543, 0.3345, 0.9012], ["S", "2i", 0.0928, 0.5771, 0.3293], ["S", "2i", 0.4357, 0.1802, 0.9098]], "relaxed_in": "r²SCAN+rVV10", "starting_structure": "a calculated one from the Alexandria database"}, "values": {"r²SCAN_gap_without_the_coupling_eV": 4.23, "r²SCAN_gap_with_the_coupling_eV": 4.22, "valence_top_at": "near k = (0.1, −0.52, 0.35)", "conduction_bottom_at": "Γ", "valence_spin_splitting_meV": 0, "valence_spin_splitting_coefficient_α_eV_Å": 0, "conduction_spin_splitting_meV": 0, "conduction_spin_splitting_coefficient_α_eV_Å": 0}, "ground_state": {"method": "r²SCAN+rVV10", "program": "dft", "energy_above_hull_meV_per_atom": 12, "magnetic_order": "none"}, "notes_on_the_results": {"notes": ["Without the coupling, neither edge is a threefold level that lies clear of the other bands, so no split-off energy is given.", "The remaining notes are on the crystal's structure and ground state.", "The crystal's strongest bonds, judged by their lengths, formed layers before its relaxation, and now form a three-dimensional network."]}, "run_times": {"this_property": ["r²SCAN single point (12 atoms, 45 k-points): 7 s on 4 vCPUs (AMD EPYC).", "r²SCAN single point (12 atoms, 175 k-points): 7 s on 16 vCPUs (AMD EPYC).", "r²SCAN single point with band energies (12 atoms, 45 k-points, bands at 149 k-points): 7 s on 16 vCPUs (AMD EPYC).", "r²SCAN single point with band energies (12 atoms, 45 k-points, bands at 30 k-points): 7 s on 4 vCPUs (AMD EPYC).", "r²SCAN+SOC single point with band energies (12 atoms, 45 k-points, with a search for the band edges over many further k-points): 8 s on 16 vCPUs (AMD EPYC).", "Together these used 6.8 vCPU-minutes."]}}